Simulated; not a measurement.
{"material": "amorphous Si₅₆Al₄₄ oxide", "family": "silicate glasses and oxynitrides", "design": {"base": "Si", "second": "Al", "second_percent": 44, "third": null, "third_percent": 0, "fourth": null, "fourth_percent": 0, "nitrogen": 0}, "nominal_atomic_percent": {"Al": 15.83, "O": 64.03, "Si": 20.14}, "method": "One cell of this glass, which learned potentials quenched from the melt and DFT then relaxed. One cell's values scatter about the glass's. Springs kept the hot anions from pairing. So fast a quench leaves more disorder than a real glass has, and the composition may really crystallise or unmix. VASP then calculated the cells in r²SCAN+rVV10 at one k-point, without spin. A cell counts as relaxed if no force is over 0.15 eV/Å. A learned potential proposes how the ions follow a strain or a field, and directions in which it slides are pinned. That can leave one cell's modulus a fifth too high. The moduli are Voigt's averages, an upper bound. Neighbours are counted within 1.32 times the cation's usual distance to its three nearest anions, and their means are over the cations. The mean bond length averages each kind of bond's median. The formation energy is from the elements' crystals and molecules, whose runs had their own cutoff and k-meshes, with no correction. The electrons' responses are plain r²SCAN's. The spectrum is of independent electrons on a finer mesh, with the empty bands raised by HSE06's shift. Tauc's line is fitted where α is 30,000 to 200,000 per cm, and no gap is given where it ends well below the cells' lowest transitions. The index is at 633 nm, from ε∞ in a finite field, with that spectrum's dispersion.", "check_against_measurements": {"summary": "Against measurements on dense films and bulk glasses of oxides and oxynitrides, this method's mean error, and its root-mean-square error in a change, were: density 1% low and 5% (45 cases); Young's modulus 18% low and 21% (29 cases); index 1% high and 3% (34 cases); dielectric constant κ 3% low and 37% (76 cases); Tauc gap 13% low and 23% (31 cases, and 1 with no value). Over amorphous materials of all sorts, they were 1% high and 2% for 50 bond lengths, and 1% high and 13% for 53 coordination numbers. No formation energy or thermal conductivity was compared.", "properties": {"density": {"bar": "met", "least_change_taken_as_resolved": "12%"}, "Young's modulus": {"bar": "missed, with an error in a change of 21% (23% among films), against a bar of 11% and 64% for predicting no change", "least_change_taken_as_resolved": "26%"}, "refractive index": {"bar": "missed, with an error in a change of 4.1% among films, against a bar of 3.5% and 19% for predicting no change", "least_change_taken_as_resolved": "7%"}, "dielectric constant κ": {"bar": "missed, with an error in a change of 37% (45% among films), against a bar of 15% and 90% for predicting no change", "least_change_taken_as_resolved": "57%"}, "Tauc gap": {"bar": "missed, with an error in a change of 23%, against a bar of 9% and 39% for predicting no change", "least_change_taken_as_resolved": "26%"}, "mean bond length": {"bar": "missed, with an error in a change of 2.7% among films, against a bar of 2% and 22% for predicting no change", "least_change_taken_as_resolved": "4%"}, "mean coordination number": {"bar": "missed, with an error in a change of 13% (15% among films), against a bar of 10% and 69% for predicting no change", "least_change_taken_as_resolved": "17%"}}}, "atoms_in_the_cell": {"Al": 16, "O": 66, "Si": 21}, "density_g_per_cm3": 2.57, "youngs_modulus_gpa": 90.29, "mean_coordination": 4.081, "mean_bond_length_angstrom": 1.693, "formation_energy_ev_per_atom": -3.018, "bulk_modulus_gpa": 53.849, "shear_modulus_gpa": 36.988, "failures": [], "structure_from_the_learned_potential": {"cubic_cell_side_angstrom": 11.075, "positions_angstrom": {"Al": [[8.644, 6.467, 7.531], [5.922, 0.088, 7.176], [0.983, 3.774, 6.403], [2.977, 11.02, 5.593], [7.095, 4.691, 9.548], [2.419, 9.776, 2.857], [3.533, 6.889, 2.055], [10.553, 5.131, 4.729], [7.983, 0.484, 4.633], [9.183, 2.568, 6.292], [9.786, 1.815, 0.691], [6.132, 2.458, 6.025], [10.894, 8.228, 8.443], [9.475, 0.14, 7.525], [1.044, 3.8, 0.006], [3.763, 9.674, 8.274]], "O": [[10.701, 2.729, 10.34], [1.283, 10.481, 5.758], [3.632, 8.813, 9.865], [9.266, 0.846, 5.857], [5.795, 1.87, 7.69], [7.048, 7.715, 3.112], [3.569, 8.449, 7.031], [5.359, 8.049, 5.156], [10.088, 6.777, 8.374], [9.326, 2.1, 8.006], [5.691, 9.76, 8.354], [6.53, 5.752, 4.886], [4.394, 5.728, 9.583], [2.355, 0.288, 2.257], [9.206, 0.322, 0.002], [2.046, 2.578, 0.727], [4.677, 7.273, 0.601], [3.218, 8.664, 1.697], [4.692, 6.508, 3.216], [4.942, 3.345, 5.298], [6.098, 3.335, 9.777], [1.387, 0.215, 10.932], [10.431, 3.552, 5.711], [10.796, 6.496, 3.353], [7.803, 9.357, 10.016], [10.938, 0.536, 8.758], [3.322, 1.311, 4.665], [9.006, 5.809, 5.728], [3.332, 9.557, 4.469], [8.558, 4.398, 3.644], [0.531, 4.285, 3.589], [8.03, 1.818, 3.559], [0.333, 9.168, 9.755], [2.632, 5.799, 7.652], [0.103, 4.829, 1.031], [8.629, 2.979, 1.264], [9.467, 8.524, 2.494], [3.793, 3.491, 8.451], [3.707, 3.411, 3.078], [7.635, 7.914, 7.74], [4.708, 10.347, 0.601], [2.719, 7.057, 5.188], [4.181, 10.921, 6.867], [1.016, 7.997, 7.008], [0.971, 8.88, 2.905], [7.488, 9.8, 1.464], [10.553, 8.54, 4.95], [11.046, 1.397, 1.767], [4.443, 1.251, 9.83], [6.724, 5.803, 10.798], [7.8, 10.649, 7.741], [2.232, 10.55, 8.495], [2.064, 6.1, 2.13], [7.883, 5.045, 8.133], [7.949, 9.97, 4.073], [6.715, 0.593, 10.873], [4.906, 1.936, 1.23], [0.774, 2.991, 7.949], [6.538, 0.783, 5.627], [10.299, 9.605, 7.278], [2.394, 3.543, 5.533], [1.929, 4.732, 9.936], [0.696, 5.577, 6.056], [6.361, 3.633, 2.534], [7.642, 3.444, 5.894], [4.556, 4.701, 0.964]], "Si": [[7.255, 9.253, 8.5], [3.132, 4.919, 8.933], [5.935, 7.014, 4.045], [10.745, 8.155, 3.374], [4.855, 3.397, 1.955], [7.842, 4.888, 5.029], [5.158, 0.774, 0.15], [4.978, 2.524, 8.97], [0.326, 9.276, 6.094], [4.069, 8.894, 0.287], [0.691, 5.347, 2.416], [1.467, 1.148, 1.228], [1.867, 6.617, 6.503], [3.536, 2.898, 4.633], [1.054, 10.593, 9.55], [7.908, 3.146, 2.672], [7.86, 10.551, 0.076], [7.964, 9.024, 2.796], [5.145, 5.82, 11.01], [3.796, 8.281, 5.47], [10.774, 2.201, 8.804]]}}, "structure_relaxed_by_dft": {"cubic_cell_side_angstrom": 11.031, "positions_angstrom": {"Al": [[8.628, 6.388, 7.531], [5.91, 0.067, 7.153], [0.969, 3.793, 6.385], [2.945, 10.995, 5.595], [7.191, 4.59, 9.603], [2.425, 9.75, 2.847], [3.519, 6.828, 2.033], [10.489, 5.101, 4.684], [7.943, 0.484, 4.6], [9.145, 2.557, 6.278], [9.752, 1.817, 0.692], [6.094, 2.446, 6.015], [10.85, 8.193, 8.441], [9.419, 0.135, 7.498], [1.027, 3.816, 11.023], [3.748, 9.616, 8.245]], "O": [[10.659, 2.717, 10.308], [1.253, 10.46, 5.756], [3.584, 8.776, 9.84], [9.221, 0.84, 5.83], [5.78, 1.847, 7.673], [7.027, 7.651, 3.084], [3.546, 8.379, 7.009], [5.336, 8.034, 5.111], [10.064, 6.73, 8.373], [9.27, 2.076, 7.99], [5.657, 9.688, 8.347], [6.49, 5.724, 4.892], [4.395, 5.746, 9.519], [2.378, 0.305, 2.241], [9.18, 0.317, 0.015], [2.034, 2.621, 0.752], [4.69, 7.248, 0.597], [3.215, 8.611, 1.709], [4.668, 6.446, 3.2], [4.924, 3.357, 5.286], [6.095, 3.303, 9.779], [1.401, 0.269, 10.881], [10.387, 3.538, 5.689], [10.755, 6.479, 3.33], [7.81, 9.295, 9.965], [10.896, 0.529, 8.721], [3.272, 1.343, 4.684], [8.965, 5.782, 5.724], [3.305, 9.546, 4.461], [8.532, 4.392, 3.633], [0.489, 4.246, 3.528], [8.006, 1.809, 3.508], [0.35, 9.138, 9.743], [2.612, 5.76, 7.592], [0.041, 4.846, 0.978], [8.579, 2.994, 1.218], [9.429, 8.502, 2.458], [3.802, 3.487, 8.414], [3.687, 3.417, 3.064], [7.589, 7.82, 7.711], [4.7, 10.298, 0.617], [2.688, 7.051, 5.131], [4.177, 10.848, 6.831], [1.003, 7.975, 6.987], [0.974, 8.865, 2.892], [7.428, 9.754, 1.447], [10.491, 8.513, 4.927], [11.002, 1.405, 1.785], [4.401, 1.247, 9.803], [6.742, 5.771, 10.759], [7.747, 10.578, 7.693], [2.235, 10.52, 8.452], [2.049, 6.041, 2.072], [7.942, 4.93, 8.157], [7.898, 9.923, 4.05], [6.689, 0.571, 10.782], [4.909, 1.922, 1.242], [0.77, 2.984, 7.916], [6.507, 0.783, 5.597], [10.233, 9.557, 7.274], [2.382, 3.615, 5.507], [1.94, 4.733, 9.894], [0.664, 5.58, 6.006], [6.335, 3.653, 2.524], [7.608, 3.419, 5.871], [4.537, 4.687, 0.932]], "Si": [[7.219, 9.172, 8.462], [3.14, 4.917, 8.884], [5.907, 6.971, 4.025], [10.701, 8.136, 3.351], [4.831, 3.396, 1.94], [7.802, 4.863, 5.024], [5.142, 0.764, 0.151], [4.972, 2.511, 8.951], [0.301, 9.244, 6.08], [4.058, 8.848, 0.297], [0.656, 5.327, 2.372], [1.473, 1.177, 1.239], [1.85, 6.603, 6.458], [3.511, 2.928, 4.623], [1.063, 10.564, 9.518], [7.878, 3.155, 2.644], [7.837, 10.493, 0.063], [7.921, 8.976, 2.772], [5.157, 5.801, 10.94], [3.776, 8.26, 5.44], [10.73, 2.189, 8.773]]}}, "run_times": ["melt and quench on the learned potential PET-MAD-S 1.6 (with VASP's single points, to correct its pressure), 6 runs (100 to 103 atoms): 3,738 to 7,213 s each on 4 vCPUs (AMD EPYC, Intel Xeon).", "r²SCAN+rVV10 relaxation in VASP, 6 runs (100 to 103 atoms): 244 to 468 s each on 16 vCPUs (AMD EPYC).", "r²SCAN response to a field in VASP, 4 runs (100 to 103 atoms): 892 to 1,540 s each on 16 vCPUs (AMD EPYC).", "r²SCAN response to a field in VASP (again, by damped steps, as the Born charges had missed their sum rule), 4 runs (100 to 103 atoms): 1,380 to 2,627 s each on 16 vCPUs (AMD EPYC, Intel Xeon).", "r²SCAN+rVV10 force constants in VASP, 4 runs (100 to 103 atoms): 452 to 737 s each on 16 vCPUs (AMD EPYC).", "r²SCAN+rVV10 elastic constants in VASP, 6 runs (100 to 103 atoms): 549 to 1,084 s each on 16 vCPUs (AMD EPYC, Intel Xeon).", "HSE06 levels in VASP, 4 runs (100 to 103 atoms): 92 to 136 s each on 16 vCPUs (AMD EPYC, Intel Xeon).", "r²SCAN optical spectrum in VASP, 4 runs (100 to 103 atoms): 300 to 641 s each on 16 vCPUs (Intel Xeon)."]}